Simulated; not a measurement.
{"formula": "RbCuZrSe3", "space_group": "P2_1/m", "property": "effective masses", "method": {"name": "r²SCAN+rVV10 without spin–orbit coupling or phonons, as the bare bands' conductivity masses, averaged over each edge's carriers at 300 K", "program": "The DFT code and BoltzTraP2 26.3.1"}, "notes": ["A carrier's mass is the harmonic mean over directions.", "The distance to the next band is the least at one k-point, among the states within 0.1 eV of the edge.", "Values are capped at 50 mₑ. A heavier mass is only rough, and the interpolation's noise can make it far too light.", "Coordinates of k are in the reciprocal axes of the conventional cell.", "The remaining notes are on the crystal's structure and ground state.", "r²SCAN+rVV10 puts Cu's and Ag's filled d levels too high, so such a compound's gap is typically 0.6 to 1.1 eV too narrow, and can close."], "caution": "Some of these results are doubtful; see the notes after them.", "values": {"electron_mass_mₑ": 0.73, "electron_masses_by_direction_mₑ": {"along b": 0.3, "at 4° from the normal to the bc plane": 1.7, "at 4° from c": 5.5}, "electron_density_of_states_mass_mₑ": 1.3, "effective_density_of_conduction_states_at_300_K_per_cm3": 3.8e+19, "conduction_bottom_at": "zone-boundary point k = (0, 0, 0.5)", "distance_to_the_next_conduction_band_eV": 0.16, "hole_mass_mₑ": 0.86, "hole_masses_by_direction_mₑ": {"along b": 0.37, "along [101]": 1.3, "at 4° from [10−1]": "over 50"}, "hole_density_of_states_mass_mₑ": 1.8, "effective_density_of_valence_states_at_300_K_per_cm3": 6.1e+19, "valence_top_at": "Γ", "distance_to_the_next_valence_band_eV": 0.27}, "structure": {"cell": {"a": 8.949, "b": 3.907, "c": 9.623, "beta": 112.61}, "sites": [["Rb", "2e", 0.2273, 0.25, 0.2574], ["Cu", "2e", 0.0832, 0.25, 0.6008], ["Zr", "2e", 0.6896, 0.25, 0.1636], ["Se", "2e", 0.1154, 0.25, 0.8625], ["Se", "2e", 0.5297, 0.25, 0.8519], ["Se", "2e", 0.783, 0.25, 0.4565]], "relaxed_in": "r²SCAN+rVV10", "starting_structure": "a calculated one from the Alexandria database"}, "ground_state": {"method": "r²SCAN+rVV10", "program": "dft", "energy_above_hull_meV_per_atom": 12, "magnetic_order": "none"}, "notes_on_the_results": {"notes": ["Holes, whose edge lies at Γ: 0.37 mₑ along b, 1.32 along [101] and 70 at 4° from [10−1], with a harmonic mean of 0.86. Their density-of-states mass, with all bands and valleys, is 1.81 mₑ. At the edge's own wavevector, the next band lies 0.37 eV lower. Among the states within 0.1 eV of the edge, that vertical distance falls to about 0.27 eV.", "The gap of these bands, 0.43 eV, is well under HSE06's with spin–orbit coupling, 0.97, so their edges may be other states than the real ones, or have other shapes.", "The remaining notes are on the crystal's structure and ground state.", "The crystal lies 12 meV per atom above another structure of this formula, one from Alexandria in space group Cmcm."], "on_the_method": {"known_error": "These bands' gap is far from HSE06's, which our tests don't cover, and a light band's mass can then be off by a factor of two or more."}}, "run_times": {"this_property": ["r²SCAN+rVV10 single point with band energies, 6 runs (12 atoms, 72 k-points): from 9 s (bands at 52 k-points) to 47 s (bands at 320 k-points) on 16 vCPUs, summing to 2.6 min.", "BoltzTraP2, band interpolation and Boltzmann transport (12 atoms, 4 bands, 679 irreducible k-points): 19 s on 4 vCPUs (AMD EPYC).", "Together these used 43 vCPU-minutes."]}}